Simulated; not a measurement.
{"formula": "CaAu6Zn", "space_group": "P4/mmm", "property": "Mössbauer parameters", "of": {"nucleus": "197Au"}, "method": {"name": "r²SCAN", "program": "dft", "known_error": "Those of linear gold(I) were 11 to 38% too small, and those of square-planar gold(III) up to 1.9 mm/s off, most of all where the measured one is near zero."}, "notes": ["Spin–orbit coupling is left out, which can move the gradients at and beside Au. In our tests it moved some heavy elements' by next to nothing, and Bi's in Bi₂Se₃ by over half.", "The line was fitted to shifts from −1.47 to +2.45 mm/s, so one outside that range may be further off."], "structure": {"cell": {"a": 3.96, "c": 10.25}, "sites": [["Ca", "1a", 0, 0, 0], ["Au", "2h", 0.5, 0.5, 0.1293], ["Au", "4i", 0, 0.5, 0.3292], ["Zn", "1b", 0, 0, 0.5]], "relaxed_in": "r²SCAN", "starting_structure": "a calculated one from the Alexandria database"}, "values": {"sites": {"Au1": {"isomer_shift_mm_per_s": null, "quadrupole_splitting_mm_per_s": -3.77, "Vzz_1e21_V_per_m2": -35.5, "asymmetry": 0, "Vzz_axis": "along c (towards a neighbouring Au)"}, "Au2": {"isomer_shift_mm_per_s": null, "quadrupole_splitting_mm_per_s": 1.69, "Vzz_1e21_V_per_m2": 15.7, "asymmetry": 0.27, "Vzz_axis": "along c"}}}, "ground_state": {"method": "r²SCAN", "program": "dft", "energy_above_hull_meV_per_atom": 63, "magnetic_order": "none"}, "notes_on_the_results": {"notes": ["The parameters are for atoms at rest. Velocities are for the γ ray of 77.3 keV. The splitting has the sign of eQVzz, for the ground level's tabulated quadrupole moment Q of +547 mb (Stone, IAEA, INDC(NDS)-0833, 2021). A site's number counts its element's sites in the structure's order.", "At Au1 the isomer shift comes out as +3.73 mm/s.", "At Au2 the isomer shift comes out as +1.60 mm/s.", "By Löwdin's projections in the DFT code, Au1's d orbitals hold 9.74 electrons, and dxy + dx²−y² − (dxz + dyz)/2 − dz² is +0.05, with z along the axis of Vzz; Au2's d orbitals hold 9.76 electrons, and dxy + dx²−y² − (dxz + dyz)/2 − dz² is −0.03, with z along the axis of Vzz. These counts move charge from anions to cations, so they compare only between sites with like neighbours, and to about 0.03 electron. A positive imbalance makes Vzz more positive, but uneven p orbitals, which aren't counted, often outweigh it.", "The isomer shift is against a source in Pt, from the density at the nucleus by a straight line that is fitted to the measured shifts of 12 sites. It misses those by nearly a fifth of their range, so the shift isn't given as a value."]}, "run_times": {"this_property": ["r²SCAN single point with electric field gradients (8 atoms, 2,420 k-points): 2.5 min on 4 vCPUs (Intel Xeon).", "r²SCAN single point with electric field gradients on a coarser k-mesh as a check (8 atoms, 1,152 k-points): 27 s on 4 vCPUs (Intel Xeon).", "r²SCAN single point (8 atoms, 588 k-points): 23 s on 4 vCPUs (AMD EPYC).", "Together these used 13 vCPU-minutes."]}}